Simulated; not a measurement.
{"formula": "AgCuAl2O4", "space_group": "P-6m2", "property": "point defect", "of": {"defect": "N on O's site", "site": ["O", "2g", 0, 0, 0.1794]}, "method": {"name": "r²SCAN supercell at one k-point, searched from several starting structures in PBEsol, corrected for its size, and set against HSE06's band edges", "program": "VASP 6.6.1, with our DFT code for the band edges and the permittivity, and pydefect 0.10.1 for the correction", "known_error": "Twenty-four acceptors' levels were 0.26 eV from measured ones on average, and mostly too deep; formation energies were 0.5 eV off for Schottky and Frenkel pairs, nearly all in halides, and a like calculation of neutral oxygen vacancies was 0.8 eV off."}, "notes": ["N₂ and O₂ are taken as no richer than at 1000 K and 1 bar, and all else is at 0 K.", "Only the nearest neighbours are listed, so longer bonds may be left out.", "The remaining notes are on the crystal's structure and ground state.", "r²SCAN binds monovalent Cu in oxides too weakly against divalent Cu and the metal, by about 0.1 eV for each Cu atom in our test against measurement. So it makes Cu₂O unstable against CuO and Cu, though the real one is stable.", "r²SCAN puts Cu's and Ag's filled d levels too high, so such a compound's gap is typically 0.8 to 1.5 eV too narrow, and can close."], "caution": "Some of these results are doubtful; see the notes after them.", "values": {"host_band_gap_eV": 2.34, "stable_charges": [0, -1], "further_charges_may_be_stable": true, "transition_levels": [{"charges": "0/-1", "above_valence_band_eV": null, "below_conduction_band_eV": null}], "formation_energy_with_fermi_level_at_valence_band_top_eV": {"0": null, "-1": 5.14}, "formation_energy_with_fermi_level_in_mid_gap_eV": 3.97, "growth_for_these_energies": {"favours_the_defect": "most", "chemical_potentials_from_elements_at_0_K_eV": {"N": -1.03, "O": -1.32}, "in_equilibrium_with": ["the phases into which the crystal would decompose, in its place", "elemental Ag", "N₂ gas at 1000 K and 1 bar", "solid Al₂O₃ from the Materials Project", "solid CuAlO₂ from the Materials Project"]}}, "structure": {"cell": {"a": 2.864, "c": 11.775}, "sites": [["Ag", "1a", 0, 0, 0], ["Cu", "1d", "1/3", "2/3", 0.5], ["Al", "2i", "2/3", "1/3", 0.2606], ["O", "2g", 0, 0, 0.1794], ["O", "2h", "1/3", "2/3", 0.3421]], "relaxed_in": "r²SCAN", "starting_structure": "a calculated one from the Open Quantum Materials Database"}, "ground_state": {"method": "r²SCAN", "program": "our DFT code", "energy_above_hull_meV_per_atom": 27, "magnetic_order": "none"}, "notes_on_the_results": {"notes": ["Charges from +1 to −1 were calculated, in a supercell of 96 atoms whose images lie 9.9 Å apart. There, at one mean-value k-point, away from Γ, VASP relaxed seven defect structures with PBEsol, and then, with r²SCAN, the best at each charge that the defect held. A relaxation stops, often at its first step in the second functional, once it is predicted to gain under 4 meV more in the first or 8 meV in the second, and that gain is counted. One that runs out of steps may have up to 50 meV left. The size correction (after Kumagai and Oba) uses a static permittivity of 7.4 to 10.7 by axis. Of two sites it is on the one that is lowest at a charge of −1, by 0.15 eV in PBEsol. Its other charges were started only there, and on another site its levels may differ.", "Aligned by the mean electrostatic potential, HSE06's valence-band top lies 0.83 eV below r²SCAN's, and its conduction-band bottom 0.20 eV above r²SCAN's, whose gap is 1.31 eV with the supercell's settings. Unless it is said below, a deep level stays put while those edges move, so its depth changes by that edge's shift.", "The level (0/−1) isn't settled: at a charge of 0, no state was found that holds its hole, but with a calculated band mass of 6.1 free-electron masses that would be bound too tightly for a hydrogen-like model. It isn't known whether the defect can turn positive.", "At a charge of −1, it has 3 Al at 1.90 Å and 1 Ag at 2.02 Å, where O had 3 Al at 1.91 Å and 1 Ag at 2.11 Å.", "These energies put the crystal 27 meV per atom above its competing phases of other formulas, which is within the functional's error, so it is taken as level with them, which narrows the chemical potentials' range or fixes them.", "These further numbers aren't settled. With a calculated band mass of 6.1 free-electron masses, a hydrogen-like model would bind the hole at a charge of 0 by roughly 0.93 eV, though it doesn't hold for so tight an orbit.", "These numbers aren't settled, and are only for information. With the Fermi level at the valence-band top, the formation energy came out at 4.89 eV or less at a charge of 0. A bound isn't a run's energy, but that of the next charge with a weakly bound carrier added."]}, "run_times": {"this_property": ["Our DFT code, r²SCAN single point (8 atoms, 128 k-points): 7 s on 4 vCPUs (AMD EPYC).", "Our DFT code, HSE06 single point with band energies (8 atoms, 300 k-points, bands at 4 k-points): 55 s on 16 vCPUs (AMD EPYC).", "Our DFT code, r²SCAN single point with band energies (8 atoms, 300 k-points, bands at 4 k-points): 6 s on 4 vCPUs (AMD EPYC).", "Our DFT code, r²SCAN DFPT Γ-point phonons, permittivity and Born charges with their ground state (8 atoms, 300 k-points, further k-points of its own for the field's response): 18 s on 16 vCPUs (AMD EPYC).", "pydefect, finite-size charge corrections, 9 runs: 2 to 5 s each on 4 vCPUs (AMD EPYC), summing to 28 s.", "Its runs, timed or not, include those on the perfect crystal, and any on an element, but not those behind its hull of competing phases."]}}